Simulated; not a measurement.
{"formula": "La3Si", "space_group": "Cmcm", "property": "a calculation that gave no result", "of": {"calculation": "the spins' linear response", "settings": {"transition": "Néel", "functional": "r2SCAN"}}, "method": {"name": "the spins' linear response, for the crystal as relaxed in r²SCAN", "program": "dft"}, "notes": ["The remaining notes are on the crystal's structure and ground state.", "r²SCAN can give a metal moments that are too large, or that the real one lacks, and can choose the wrong order."], "structure": {"cell": {"a": 4.273, "b": 12.669, "c": 9.7}, "sites": [["La", "4c", 0, 0.0731, 0.25], ["La", "8f", 0, 0.3541, 0.0515], ["Si", "4c", 0, 0.7543, 0.25]], "relaxed_in": "r²SCAN", "starting_structure": "a calculated one from the Alexandria database"}, "ground_state": {"method": "r²SCAN", "program": "dft", "energy_above_hull_meV_per_atom": 0, "magnetic_order": "antiferromagnetic"}, "notes_on_the_results": {"notes": ["The calculation in r²SCAN gave no ordering temperature. The response couldn't be completed, as happens where a moment dies on the finer mesh or the state is unstable, so there are no values."]}, "run_times": {"this_calculation": ["r²SCAN single point (16 atoms, 40 k-points, spin-polarised, light settings): 45 s on 4 vCPUs (Intel Xeon).", "r²SCAN single point with exchange couplings, stopped by an error (16 atoms, 200 k-points, spin-polarised): 1.7 min on 16 vCPUs (AMD EPYC).", "Together these used 30 vCPU-minutes."]}}